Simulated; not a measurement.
{"formula": "SrTi(PO4)2", "space_group": "C2/m", "property": "band gap under pressure", "method": {"name": "r²SCAN, from cells of slightly less and more volume with the shape and atoms relaxed, at 0 K", "program": "dft", "known_error": "In our tests of r²SCAN on nine mostly stiff crystals without moments, the gap's dE/d ln V was on average 1.0 eV from the measured one and its dE/dP 7 meV per GPa, though a soft crystal's error per GPa can be many times that."}, "notes": ["The remaining notes are on the crystal's structure and ground state.", "In a wide-gap oxide of Ti, V, Nb, Ta, Mo or W, the gap in r²SCAN is typically 0 to 15% below the measured edge of absorption, by our tests."], "caution": "Some of these results are doubtful; see the notes after them.", "values": {"gap_slope_with_pressure_meV_per_GPa": null, "gap_slope_with_log_volume_eV": null, "least_direct_gap_slope_with_log_volume_eV": -1.72, "hydrostatic_bulk_modulus_GPa": 66.0}, "structure": {"cell": {"a": 8.115, "b": 5.209, "c": 7.36, "beta": 93.5}, "sites": [["Sr", "2a", 0, 0, 0], ["Ti", "2c", 0, 0, 0.5], ["P", "4i", 0.3653, 0, 0.7183], ["O", "4i", 0.228, 0, 0.5654], ["O", "4i", 0.3053, 0, 0.908], ["O", "8j", 0.0269, 0.2581, 0.308]], "relaxed_in": "r²SCAN", "starting_structure": "a calculated one from the Materials Project"}, "ground_state": {"method": "r²SCAN", "program": "dft", "energy_above_hull_meV_per_atom": 0, "band_gap_eV": 3.04, "magnetic_order": "none"}, "notes_on_the_results": {"notes": ["With 2% less and more volume (steps of 0.02 in ln V), and the shape and atoms relaxed, the pressure changes by +1.36 and −1.28 GPa, which is a bulk modulus of 66.0 GPa. Each 1% of volume changes a by 0.50%, b by 0.09% and c by 0.39%, and the angles too.", "The r²SCAN gap changes by +33 meV when squeezed and by −42 meV when stretched. Those make no single slope, as the bottom of the conduction bands moves to another k-point when stretched. The squeezed side alone gives a dE/d ln V of −1.65 eV and the stretched side −2.10, and neither counts as a result.", "The least direct gap changes by +34 meV when squeezed and by −34 meV when stretched, so its dE/d ln V is −1.72 eV and its dE/dP is 26.0 meV per GPa."]}, "run_times": {"this_property": ["r²SCAN relaxation in a fixed cell, 7 runs (12 atoms, 256 k-points): from 9 s to 18 s (both of those: 2 steps) on 16 vCPUs (AMD EPYC), summing to 1.8 min.", "r²SCAN single point with band energies, 3 runs (12 atoms): from 7 s (64 k-points, bands at 43 k-points) to 9 s (63 k-points, bands at 54 k-points) on 4 vCPUs (AMD EPYC), summing to 25 s.", "Together these used 30 vCPU-minutes."]}}